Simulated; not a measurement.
{"formula": "La4SiO8", "space_group": "Pnma", "property": "point defect", "of": {"defect": "Cr on La's site", "site": ["La", "4c", 0.0095, 0.25, 0.0124]}, "method": {"name": "r²SCAN supercell at one k-point, searched from several starting structures in PBEsol, relaxed in VASP, given its energies by single points in our DFT code, corrected for its size, and set against HSE06's band edges", "program": "VASP 6.6.1 for the supercells' structures, with our DFT code for their energies, our DFT code for the band edges and the permittivity, and pydefect 0.10.1 for the correction", "known_error": "Twenty-nine levels of Ti to Cu, nearly all in tetrahedral semiconductors, were 0.2 eV from measured ones on average, but both in gaps of over 3.5 eV were 0.8 too high; formation energies were 0.5 eV off for Schottky and Frenkel pairs, nearly all in halides, and a like calculation of neutral oxygen vacancies was 0.8 eV off. All those tests but the oxygen vacancies' had VASP's energies for the supercells, and not our DFT code's. The cells weren't relaxed again in our DFT code, which would usually change the energies only slightly. A capture's relaxation and emission peak are more sensitive to that."}, "notes": ["The remaining notes are on the crystal's structure and ground state.", "The gap in r²SCAN is typically 20 to 30% too narrow, by our tests."], "structure": {"cell": {"a": 18.127, "b": 7.642, "c": 5.795}, "sites": [["La", "4c", 0.0095, 0.25, 0.0124], ["La", "4c", 0.2185, 0.25, 0.0275], ["La", "8d", 0.1053, 0.0085, 0.514], ["Si", "4c", 0.3082, 0.25, 0.4927], ["O", "4c", 0.1166, 0.25, 0.2592], ["O", "4c", 0.1246, 0.25, 0.7688], ["O", "4c", 0.3386, 0.25, 0.7605], ["O", "4c", 0.3764, 0.25, 0.3014], ["O", "8d", 0.0043, 0.5148, 0.26], ["O", "8d", 0.2409, 0.5747, 0.9328]], "relaxed_in": "r²SCAN", "starting_structure": "a guess, made by putting other elements into another crystal's structure, and relaxing or resizing it with learned potentials"}, "values": {"host_band_gap_eV": 5.7, "stable_charges": [3, 2, 1, 0, -1, -2, -3], "transition_levels": [{"charges": "+3/+2", "above_valence_band_eV": 0.99, "below_conduction_band_eV": 4.71}, {"charges": "+2/+1", "above_valence_band_eV": 1.87, "below_conduction_band_eV": 3.83}, {"charges": "+1/0", "above_valence_band_eV": 2.78, "below_conduction_band_eV": 2.92}, {"charges": "0/-1", "above_valence_band_eV": 3.25, "below_conduction_band_eV": 2.45}, {"charges": "-1/-2", "above_valence_band_eV": 5.11, "below_conduction_band_eV": 0.59}, {"charges": "-2/-3", "above_valence_band_eV": 5.42, "below_conduction_band_eV": 0.28}], "formation_energy_with_fermi_level_at_valence_band_top_eV": {"+3": -2.4, "+2": -1.41, "+1": 0.46, "0": 3.24, "-1": 6.49, "-2": 11.6, "-3": 17.02}, "formation_energy_with_fermi_level_in_mid_gap_eV": 3.24, "growth_for_these_energies": {"favours_the_defect": "most", "chemical_potentials_from_elements_at_0_K_eV": {"Cr": 0.0, "La": -2.51}, "in_equilibrium_with": ["solid La₂SiO₅ from the Materials Project", "solid LaCrO₃ from the Materials Project"]}, "unpaired_electrons": {"+3": 0, "+2": 1, "+1": 2, "0": 3, "-1": 4, "-2": null, "-3": null}, "capture_of_a_carrier": {"charge_before": 1, "captures": "electron", "zero_phonon_line_eV": 2.92, "relaxation_energy_eV": 1.53, "mean_phonon_energy_meV": 66, "huang_rhys_factor": 23.4, "classical_barrier_to_nonradiative_capture_eV": 0.31, "emission_peak_if_radiative_eV": 1.39, "emission_width_at_300_K_eV": 0.81}}, "ground_state": {"method": "r²SCAN", "program": "our DFT code", "energy_above_hull_meV_per_atom": 0, "magnetic_order": "none"}, "notes_on_the_results": {"notes": ["Charges from +3 to −3 were calculated, in a supercell of 104 atoms whose images lie 9.6 Å apart. There, at one mean-value k-point, away from Γ, VASP relaxed 53 defect structures with PBEsol, and then, with r²SCAN, the best at each charge that the defect held. A relaxation stops, often at its first step in the second functional, once it is predicted to gain under 4 meV more in the first or 8 meV in the second, and that gain is counted. One that runs out of steps may have up to 50 meV left. The size correction (after Kumagai and Oba) uses a static permittivity of 15.2 to 19.7 by axis. Of three sites it is on the one that is lowest at a charge of +3, by 0.36 and 1.85 eV in PBEsol. Its other charges were started only there, and on another site its levels may differ.", "Aligned by the mean electrostatic potential, HSE06's valence-band top lies 0.66 eV below r²SCAN's, and its conduction-band bottom 0.48 eV above r²SCAN's, whose gap is 4.56 eV with the supercell's settings. Unless it is said below, a deep level stays put while those edges move, so its depth changes by that edge's shift.", "The formation energies and levels are from single points in our DFT code with r²SCAN, at the same k-point, on the structures that VASP relaxed: the perfect cell's and the defect's at charges of +3, +2, +1, 0, −1, −2 and −3. The elements' energies are our DFT code's too, as the chemical potentials are. The structures, the spins, the orbitals that decide which states count and the relaxation that follows a capture are VASP's. So are r²SCAN's own gap and band edges above, and the energy by which the perfect crystal traps a carrier, which therefore compares only roughly with the energies here.", "At a charge of +3, it has 5 O at 1.58 to 1.91 Å, where La had 7 O at 2.41 to 2.64 Å (of which 2 O are now 3.51 to 3.65 Å away), and lies 0.8 Å off the site, and one O atom has moved 1.8 Å towards the defect's site. At a charge of +2, with one unpaired electron and 84% of the atoms' spin on one Cr, it has 5 O at 1.59 to 1.92 Å, where La had 7 O at 2.41 to 2.64 Å (of which 2 O are now 3.53 to 3.65 Å away), and lies 0.7 Å off the site, and one O atom has moved 1.6 Å towards the defect's site. At a charge of +1, with two unpaired electrons and 95% of the atoms' spin on one Cr, it has 5 O at 1.79 to 2.05 Å, where La had 7 O at 2.41 to 2.64 Å (of which 2 O are now 3.22 Å away), and lies 0.4 Å off the site, and 3 O atoms have moved 0.9 to 1.0 Å towards the defect's site. At a charge of 0, with three unpaired electrons and 97% of the atoms' spin on one Cr, it has 5 O at 1.93 to 2.21 Å, where La had 7 O at 2.41 to 2.64 Å (of which 2 O are now 3.04 to 3.08 Å away), and lies 0.4 Å off the site, and 3 O atoms have moved 0.8 to 0.9 Å towards the defect's site. At a charge of −1, with four unpaired electrons and 97% of the atoms' spin on one Cr, it has 4 O at 2.00 to 2.04 Å, where La had 7 O at 2.41 to 2.64 Å (of which 3 O are now 3.24 to 3.77 Å away), and lies 1.0 Å off the site.", "At a charge of +1 the defect can capture an electron from the conduction-band bottom, which frees 2.92 eV. The atoms then move, by 3.6 amu^½ Å in mass-weighted distance, and give 1.53 eV to phonons, so the emission peaks at 1.39 eV. Of that relaxation, 0.27 eV is the correction for the cell's size, mostly for the ions' polarisation beyond it. The motion and its forces are only those within the cell. By the forces that set off that motion, the phonons' mean energy is 66 meV, and so the Huang–Rhys factor is 23. That makes the band 0.75 eV wide at half its height in the cold, and 0.81 eV at 300 K. The two states' parabolas cross 0.31 eV up, which is the classical barrier to capture without light. Any error in HSE06's gap passes into these energies. Stiff modes rule the phonons' mean energy, so the Huang–Rhys factor is a lower bound. This isn't the light of a transition within Cr's own d or f shells, which wasn't calculated. In our tests in GaN, this method's emission peaks were 0.15 to 0.9 eV too low.", "At a charge of +1, −1 and −3 at least one starting structure didn't settle, or rearranged the whole cell, and is left out. Where Cr has a partly filled d or f shell, its levels are less sure, since r²SCAN misplaces such a shell. The spin isn't settled, since with five unpaired electrons the charge of −2 lies only about 0.05 eV higher than with three; and with four unpaired electrons the charge of −3 lies only about 0.01 eV higher than with two. Much of the conduction-band bottom lies on La, whose 4f levels r²SCAN misplaces, so the defect's levels are less sure than usual. That near the conduction-band bottom, and at so high a charge, (−2/−3) may not lie in the gap at all, given the error of the correction for the cell's size.", "O₂ is taken as no richer than at 1000 K and 1 bar, and all else is at 0 K. With the Fermi level less than 0.80 eV above the valence-band top, or less than 0.03 eV below the conduction-band bottom, its energy is below zero, so it would form until it had pushed the Fermi level back.", "The level (−2/−3) lies inside r²SCAN's own conduction band, and would leave the gap if it moved with that edge to HSE06's. By this method, the last hole at a charge of +3 is bound hardly more deeply, if at all, than one that traps itself in the perfect crystal, which gains 0.85 eV with its self-interaction avoided. So it may belong or pass to the host, and that charge may not be stable. Its structure at a charge of −2 and −3 isn't described here, and may differ by bonds that are broken or made. Only the nearest neighbours are listed, so longer bonds may be left out. HSE06 often makes so wide a gap too narrow, by a few tenths of an eV or, in the widest, by over 2 eV, so levels may lie further from one edge or both than is given, and one just inside the true gap may be missed. The edges' error also passes into the formation energies of charged states, and of those with a shallow or localised carrier."]}, "run_times": {"this_property": ["Our DFT code, r²SCAN single point (52 atoms, 12 k-points): 14 s on 4 vCPUs (AMD EPYC).", "Our DFT code, HSE06 single point with band energies (52 atoms, 8 k-points, bands at 2 k-points): 5.4 min on 32 vCPUs (AMD EPYC).", "Our DFT code, r²SCAN single point with band energies (52 atoms, 30 k-points, bands at 4 k-points): 11 s on 16 vCPUs (AMD EPYC).", "Our DFT code, r²SCAN DFPT Γ-point phonons, permittivity and Born charges with their ground state (52 atoms, 12 k-points, further k-points of its own for the field's response): 3.9 min on 16 vCPUs (Intel Xeon).", "pydefect, finite-size charge corrections, 45 runs: 2 to 4 s each on 4 vCPUs, summing to 2.1 min.", "Our DFT code, r²SCAN single point, 8 runs (104 atoms, 1 k-point): from 55 s to 3.0 min (spin-polarised, charged cell) on 4 vCPUs (Intel Xeon), summing to 17 min.", "Its runs, timed or not, include those on the perfect crystal, and any on an element, but not those behind its hull of competing phases."]}}